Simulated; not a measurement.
{"material": "Ga on AlP(001)", "family": "semiconductors under one contact", "design": {"semiconductor": "AlP", "face": "(001)", "contact": "Ga"}, "name": "Ga on AlP(001)", "semiconductor": "AlP", "semiconductor_face": "(001)", "contact": "Ga", "contact_structure": "α-gallium", "contact_space_group": "Cmce", "spin": "none, so any magnetic order is left out", "terminating_element": null, "segregated_element": null, "method": "Periodic cells of alternating semiconductor and contact, each with two interfaces and its own orientation of the contact, which takes the strain. The learned potential PET-MAD chose each cell's endings and arrangement. Our DFT code then relaxed all but the semiconductor's middle in r²SCAN (PAW, 480 eV). A barrier joins r²SCAN's Fermi level to the bulk's HSE06 band edges through the electrostatic potential in that middle, with spin–orbit coupling in the valence edge. It and the interface energy are means of the cell's two interfaces. The interface energy is against the bulk semiconductor and the strained contact, whose strain energy is the learned potential's, at the chemical potentials given, which are in the middle of any range that is left free, and against the pure element for any added atoms. That with no reservoir has each cell at the potentials that favour it least, of those that the two crystals allow. A relaxation has settled once its forces are under 0.12 eV/Å and the next step promises under 0.03 eV, or once they are under 0.35 eV/Å and two steps have gained under 0.03 eV.", "check_against_measurements": {"summary": "The calculated electron barriers were compared with 84 published values, for cleanly laid metals and a few silicides on 16 semiconductors, and their difference between two semiconductors under one contact was 0.42 eV off (root mean square), or 0.38 eV without two partly finished cases. Diamond, SiC, GaN and ZnO were then set aside, as their barriers had been 0.6 to 1.2 eV off in separate checks of changing the contact, and on the other eleven it was 0.30 eV off, against 0.58 eV for predicting none, with barriers that were 0.16 eV too low on average, and nearly 0.4 eV on ZnS, ZnTe and CdTe. The difference between two contacts on one III–V crystal was worse than predicting none, and so was that between two nitrides or other such compounds on Si or Ge. On Ge, counting a later comparison, six of the seven contacts that were calculated under 0.35 eV measure 0.49 to 0.60. The ordered alloys, InAs, GaSb, AlSb, AlP, BP, BAs, BeTe, CdSe, the polar faces of CdS, compound contacts on any of these but Si and Ge, hole barriers, interface energies and the effect of changing the face are unchecked.", "properties": {"electron barrier": {"bar": "missed, with an error in a change of 0.42 eV, against a bar of 0.40 and 1.50 for predicting no change, once two partly finished cases are counted", "least_change_taken_as_resolved": "0.45 eV"}}, "failed": {"a barrier's change between two contacts on one III–V crystal": "an error in a change of 0.22 eV, against a bar of 0.40 and 0.17 for predicting no change", "a barrier's change between two nitrides or other such compounds on Si or Ge": "an error in a change of 0.36 eV, against a bar of 0.40 and 0.26 for predicting no change"}}, "notes": ["every interface is clean and at 0 K; the search lets the outer 3 to 4 Å of each crystal mix, which for a reactive metal can take up most or all of the contact, as that may be only 11 Å thick", "the search is short and can miss the lowest arrangement, and the barriers have no image lowering or band bending", "the k-mesh is shifted to leave out the zone's centre, so states at a band's very edge aren't sampled; a negative barrier means that the Fermi level lies in the band, and its size is rough", "VASP supplied the band edges' small steps from the k-mesh to the true extrema, and the spin–orbit shift"], "caution": "Some of these results are doubtful; see the notes after them.", "electron_barrier_eV": 0.84, "hole_barrier_eV": 1.42, "hse06_band_gap_eV": 2.26, "interface_energy_J_per_m2": 0.67, "interface_energy_with_no_reservoir_J_per_m2": 1.14, "values_are": "means over the cells", "cells_without_a_result": 0, "barrier_standard_error_eV": 0.07, "barrier_standard_error_is": "from the 0.14 eV by which such a contact's cells usually scatter", "chemical_potentials_against_the_elements_eV": {"Al": -0.75, "P": -0.75, "Ga": 0.0}, "cells": [{"contact_face": "(001)", "contact_strains_percent": [1.2, -0.4], "area_angstrom2": 119.8, "formula": "Al64Ga87P72", "electron_barrier_eV": 0.82, "hole_barrier_eV": 1.44, "interface_energy_J_per_m2": 0.71, "rough_electron_barriers_at_the_semiconductors_upper_and_lower_faces_from_the_field_in_its_middle_eV": [0.89, 0.75], "k_mesh": [4, 2, 1], "largest_force_eV_per_angstrom": 0.044, "relaxation_settled": true, "thickest_mixed_layer_angstrom": 0.0, "contact_atoms": 87, "contact_atoms_over_3.6_angstrom_from_the_semiconductors": 71, "structure_from_the_learned_potential": {"lattice_angstrom": [[-7.738, 0.0, 0.0], [-3.869, -15.477, 0.0], [-1.467, 7.782, 37.975]], "species": ["Ga", "Ga", "Ga", "Ga", "Ga", "Ga", "Ga", "Ga", "Ga", "Ga", "Ga", "Ga", "Ga", "Ga", "Ga", "Ga", "Ga", "Ga", "Ga", "Ga", "Ga", "Ga", "P", "P", "P", "P", "P", "P", "P", "P", "Al", "Al", "Al", "Al", "Al", "Al", "Al", "Al", "P", "P", "P", "P", "P", "P", "P", "P", "Al", "Al", "Al", "Al", "Al", "Al", "Al", "Al", "P", "P", "P", "P", "P", "P", "P", "P", "Al", "Al", "Al", "Al", "Al", "Al", "Al", "Al", "P", "P", "P", "P", "P", "P", "P", "P", "Al", "Al", "Al", "Al", "Al", "Al", "Al", "Al", "P", "P", "P", "P", "P", "P", "P", "P", "Al", "Al", "Al", "Al", "Al", "Al", "Al", "Al", "P", "P", "P", "P", "P", "P", "P", "P", "Al", "Al", "Al", "Al", "Al", "Al", "Al", "Al", "P", "P", "P", "P", "P", "P", "P", "P", "Al", "Al", "Al", "Al", "Al", "Al", "Al", "Al", "P", "P", "P", "P", "P", "P", "P", "P", "Al", "Al", "Al", "Al", "Al", "Al", "Al", "Al", "P", "P", "P", "P", "P", "P", "P", "P", "Ga", "Ga", "Ga", "Ga", "Ga", "Ga", "Ga", "Ga", "Ga", "Ga", "Ga", "Ga", "Ga", "Ga", "Ga", "Ga", "Ga", "Ga", "Ga", "Ga", "Ga", "Ga", "Ga", "Ga", "Ga", "Ga", "Ga", "Ga", "Ga", "Ga", "Ga", "Ga", "Ga", "Ga", "Ga", "Ga", "Ga", "Ga", "Ga", "Ga", "Ga", "Ga", "Ga", "Ga", "Ga", "Ga", "Ga", "Ga", "Ga", "Ga", "Ga", "Ga", "Ga", "Ga", "Ga", "Ga", "Ga", "Ga", "Ga", "Ga", "Ga", "Ga", "Ga", "Ga", "Ga"], "cartesian_positions_angstrom": [[-7.453, -7.551, -14.448], [-7.748, -13.026, -13.978], [-3.471, -12.94, -13.903], [-3.47, -6.356, -14.027], [-3.496, -2.235, -14.017], [-7.363, -1.379, -13.786], [-2.071, -0.239, -13.362], [-1.997, -4.36, -13.38], [-5.938, -3.483, -13.357], [-5.738, -11.436, -13.355], [-9.573, -14.839, -13.281], [-5.706, -8.722, -12.945], [-9.702, -8.428, -13.324], [-9.563, -10.916, -13.253], [-7.907, -3.896, -11.736], [-3.84, 0.077, -11.601], [-3.968, -3.722, -11.72], [-7.9, -7.786, -11.644], [-7.776, -11.584, -11.605], [-0.186, -0.07, -11.598], [-3.811, -11.595, -11.644], [-3.801, -7.721, -11.651], [-7.703, -13.491, -10.214], [-7.724, -5.822, -10.334], [-7.67, -9.666, -10.21], [-3.927, -1.88, -10.24], [-3.858, -13.559, -10.297], [-7.817, -2.005, -10.249], [-3.884, -5.733, -10.36], [-3.789, -9.666, -10.242], [-9.664, -13.552, -8.891], [-1.937, -5.789, -8.956], [-5.861, -1.947, -8.894], [-5.8, -5.809, -8.938], [-5.77, -13.524, -8.869], [-1.992, -1.934, -8.871], [-9.613, -9.68, -8.85], [-5.732, -9.662, -8.863], [-5.824, -0.01, -7.533], [-9.662, -11.625, -7.518], [-9.666, -7.711, -7.551], [-1.957, -3.884, -7.541], [-5.822, -3.888, -7.547], [-5.781, -7.717, -7.535], [-5.814, -15.469, -7.523], [-5.773, -11.598, -7.512], [-7.752, -15.476, -6.152], [-7.723, -11.61, -6.147], [-7.73, -7.731, -6.16], [-3.88, -15.476, -6.146], [-3.851, -11.607, -6.135], [-3.853, -7.732, -6.152], [-3.886, -3.876, -6.157], [-7.754, -3.873, -6.159], [-7.738, -13.542, -4.788], [-7.738, -9.673, -4.788], [-7.738, -5.804, -4.788], [-3.869, -13.542, -4.788], [-3.869, -9.673, -4.788], [-3.869, -5.804, -4.788], [-3.869, -1.935, -4.788], [-7.738, -1.935, -4.788], [-1.935, -1.935, -3.42], [-5.804, -13.542, -3.42], [-5.804, -9.673, -3.42], [-5.804, -1.935, -3.42], [-9.673, -13.542, -3.42], [-9.673, -9.673, -3.42], [-1.935, -5.804, -3.42], [-5.804, -5.804, -3.42], [-1.935, 0.0, -2.052], [-5.804, -11.608, -2.052], [-5.804, -7.738, -2.052], [-5.804, 0.0, -2.052], [-9.673, -11.608, -2.052], [-1.935, -7.738, -2.052], [-1.935, -3.869, -2.052], [-5.804, -3.869, -2.052], [-7.738, -3.869, -0.684], [-3.869, -15.477, -0.684], [-3.869, -11.608, -0.684], [-3.869, -3.869, -0.684], [-7.738, -15.477, -0.684], [-7.738, -11.608, -0.684], [-7.738, -7.738, -0.684], [-3.869, -7.738, -0.684], [-7.738, -1.935, 0.684], [-3.869, -13.542, 0.684], [-3.869, -9.673, 0.684], [-3.869, -1.935, 0.684], [-7.738, -13.542, 0.684], [-7.738, -9.673, 0.684], [-7.738, -5.804, 0.684], [-3.869, -5.804, 0.684], [-5.804, -5.804, 2.052], [-5.804, -1.935, 2.052], [-9.673, -13.542, 2.052], [-1.935, -5.804, 2.052], [-1.935, -1.935, 2.052], [-5.804, -13.542, 2.052], [-5.804, -9.673, 2.052], [-9.673, -9.673, 2.052], [-5.804, -3.869, 3.42], [-9.673, -15.477, 3.42], [-9.673, -11.608, 3.42], [-1.935, -3.869, 3.42], [-5.804, -15.477, 3.42], [-5.804, -11.608, 3.42], [-5.804, -7.738, 3.42], [-1.935, -7.738, 3.42], [-3.869, -7.738, 4.788], [-3.869, -3.869, 4.788], [-7.738, -15.477, 4.788], [-7.738, -7.738, 4.788], [-7.738, -3.869, 4.788], [-3.869, -15.477, 4.788], [-3.869, -11.608, 4.788], [-7.738, -11.608, 4.788], [-3.871, -5.805, 6.166], [-3.879, -1.942, 6.152], [-7.747, -13.539, 6.149], [-7.74, -5.803, 6.165], [-7.732, -1.938, 6.161], [-3.86, -13.54, 6.154], [-3.866, -9.672, 6.173], [-7.737, -9.67, 6.165], [-5.806, -13.533, 7.494], [-1.941, -1.947, 7.501], [-5.806, -9.685, 7.538], [-1.936, -5.798, 7.533], [-9.664, -9.664, 7.544], [-9.669, -13.543, 7.532], [-5.806, -5.81, 7.533], [-5.799, -1.937, 7.537], [-5.824, -15.476, 8.826], [-5.809, -11.631, 8.908], [-1.939, -3.86, 8.91], [-9.651, -11.604, 8.914], [-9.657, -15.478, 8.91], [-5.814, -3.88, 8.92], [-5.812, -7.746, 8.918], [-1.924, -7.718, 8.932], [-3.92, -15.487, 10.186], [-7.689, -15.45, 10.258], [-3.862, -11.625, 10.249], [-7.751, -3.873, 10.287], [-7.726, -11.645, 10.303], [-3.872, -3.853, 10.275], [-3.876, -7.717, 10.272], [-7.728, -7.732, 10.31], [-7.75, -1.91, 11.612], [-3.863, -13.589, 11.56], [-3.879, -1.906, 11.625], [-7.717, -13.563, 11.723], [-7.72, -9.695, 11.648], [-3.852, -9.672, 11.61], [-3.869, -5.785, 11.662], [-7.721, -5.788, 11.703], [-9.731, -14.222, 12.883], [-5.834, -1.279, 12.905], [-9.687, -10.028, 12.983], [-5.766, -5.423, 13.076], [-1.943, -6.068, 13.036], [-1.931, -2.001, 12.979], [-5.752, -9.507, 12.998], [-5.721, -13.505, 13.023], [-9.619, -12.096, 14.456], [-5.394, -3.209, 14.678], [-9.427, -8.14, 14.683], [-1.577, -4.057, 14.701], [-5.428, -15.4, 14.653], [-5.432, -7.372, 14.817], [-5.272, -11.545, 14.581], [-7.182, -1.389, 15.355], [-10.934, -14.145, 15.441], [-7.085, -5.192, 15.359], [-7.163, -9.286, 15.234], [-3.433, -9.999, 15.5], [-3.227, -6.146, 15.362], [-3.219, -2.006, 15.278], [-7.515, -11.869, 15.757], [-1.382, -2.583, 17.024], [-5.503, 0.033, 17.145], [-5.541, -13.305, 16.743], [-9.205, -7.068, 17.102], [-5.415, -4.241, 17.175], [-9.553, -11.209, 17.246], [-5.523, -8.691, 17.195], [-10.87, -13.183, 17.918], [-6.987, -10.667, 18.008], [-3.036, -8.855, 17.895], [-6.77, -2.023, 17.954], [-6.812, -15.558, 17.062], [-6.817, -6.404, 17.776], [-2.872, -4.644, 17.435], [-1.335, -0.875, 19.154], [-9.08, -14.322, 19.531], [-5.145, -12.05, 19.377], [-8.867, -5.327, 19.32], [-5.104, -3.248, 19.651], [-8.94, -9.737, 19.582], [-5.058, -7.555, 19.576], [-11.708, -14.381, 20.15], [-7.848, -12.222, 20.054], [-3.86, -9.989, 20.209], [-7.855, -3.155, 20.108], [-3.888, -1.061, 19.755], [-7.754, -7.594, 20.197], [-3.748, -5.459, 19.935], [-2.055, -1.973, 21.633], [-6.074, 0.133, 21.893], [-5.827, -13.207, 21.782], [-9.751, -6.416, 21.714], [-6.134, -4.231, 21.945], [-9.842, -11.172, 21.811], [-5.899, -8.853, 21.776], [-11.159, -13.133, 23.006], [-7.096, -11.018, 22.262], [-3.048, -8.632, 22.46], [-7.345, -1.94, 22.594], [-7.298, -15.252, 22.091], [-7.14, -6.478, 22.588], [-3.339, -4.051, 22.215]]}, "structure_relaxed_in_r2scan": {"lattice_angstrom": [[-7.738, 0.0, 0.0], [-3.869, -15.477, 0.0], [-1.452, 7.689, 38.029]], "species": ["Ga", "Ga", "Ga", "Ga", "Ga", "Ga", "Ga", "Ga", "Ga", "Ga", "Ga", "Ga", "Ga", "Ga", "Ga", "Ga", "Ga", "Ga", "Ga", "Ga", "Ga", "Ga", "P", "P", "P", "P", "P", "P", "P", "P", "Al", "Al", "Al", "Al", "Al", "Al", "Al", "Al", "P", "P", "P", "P", "P", "P", "P", "P", "Al", "Al", "Al", "Al", "Al", "Al", "Al", "Al", "P", "P", "P", "P", "P", "P", "P", "P", "Al", "Al", "Al", "Al", "Al", "Al", "Al", "Al", "P", "P", "P", "P", "P", "P", "P", "P", "Al", "Al", "Al", "Al", "Al", "Al", "Al", "Al", "P", "P", "P", "P", "P", "P", "P", "P", "Al", "Al", "Al", "Al", "Al", "Al", "Al", "Al", "P", "P", "P", "P", "P", "P", "P", "P", "Al", "Al", "Al", "Al", "Al", "Al", "Al", "Al", "P", "P", "P", "P", "P", "P", "P", "P", "Al", "Al", "Al", "Al", "Al", "Al", "Al", "Al", "P", "P", "P", "P", "P", "P", "P", "P", "Al", "Al", "Al", "Al", "Al", "Al", "Al", "Al", "P", "P", "P", "P", "P", "P", "P", "P", "Ga", "Ga", "Ga", "Ga", "Ga", "Ga", "Ga", "Ga", "Ga", "Ga", "Ga", "Ga", "Ga", "Ga", "Ga", "Ga", "Ga", "Ga", "Ga", "Ga", "Ga", "Ga", "Ga", "Ga", "Ga", "Ga", "Ga", "Ga", "Ga", "Ga", "Ga", "Ga", "Ga", "Ga", "Ga", "Ga", "Ga", "Ga", "Ga", "Ga", "Ga", "Ga", "Ga", "Ga", "Ga", "Ga", "Ga", "Ga", "Ga", "Ga", "Ga", "Ga", "Ga", "Ga", "Ga", "Ga", "Ga", "Ga", "Ga", "Ga", "Ga", "Ga", "Ga", "Ga", "Ga"], "cartesian_positions_angstrom": [[-7.502, -7.415, -14.427], [-7.922, -12.818, -14.026], [-3.427, -12.998, -13.951], [-3.486, -6.327, -14.048], [-3.456, -2.227, -14.076], [-7.396, -1.426, -13.92], [-2.0, -0.295, -13.369], [-1.956, -4.358, -13.389], [-6.001, -3.482, -13.456], [-5.758, -11.441, -13.466], [-9.559, -14.872, -13.259], [-5.599, -8.452, -13.181], [-9.665, -8.448, -13.304], [-9.655, -10.926, -13.21], [-7.882, -3.938, -11.69], [-3.817, 0.086, -11.611], [-4.038, -3.732, -11.764], [-7.848, -7.777, -11.643], [-7.771, -11.611, -11.603], [-0.024, -0.076, -11.641], [-3.917, -11.62, -11.672], [-3.74, -7.729, -11.628], [-7.707, -13.5, -10.207], [-7.72, -5.845, -10.292], [-7.672, -9.681, -10.237], [-3.913, -1.889, -10.273], [-3.882, -13.567, -10.301], [-7.778, -2.008, -10.272], [-3.889, -5.73, -10.369], [-3.832, -9.686, -10.26], [-9.684, -13.546, -8.904], [-1.951, -5.792, -8.951], [-5.837, -1.95, -8.905], [-5.788, -5.813, -8.925], [-5.776, -13.537, -8.866], [-1.973, -1.94, -8.907], [-9.637, -9.692, -8.885], [-5.752, -9.67, -8.866], [-5.822, -0.006, -7.539], [-9.665, -11.619, -7.521], [-9.675, -7.727, -7.557], [-1.946, -3.88, -7.544], [-5.809, -3.885, -7.54], [-5.784, -7.727, -7.527], [-5.81, -15.486, -7.526], [-5.776, -11.604, -7.507], [-7.75, -15.478, -6.163], [-7.726, -11.611, -6.154], [-7.737, -7.732, -6.168], [-3.877, -15.478, -6.156], [-3.852, -11.606, -6.142], [-3.856, -7.737, -6.156], [-3.876, -3.873, -6.163], [-7.745, -3.872, -6.167], [-7.738, -13.542, -4.788], [-7.738, -9.673, -4.788], [-7.738, -5.804, -4.788], [-3.869, -13.542, -4.788], [-3.869, -9.673, -4.788], [-3.869, -5.804, -4.788], [-3.869, -1.935, -4.788], [-7.738, -1.935, -4.788], [-1.935, -1.935, -3.42], [-5.804, -13.542, -3.42], [-5.804, -9.673, -3.42], [-5.804, -1.935, -3.42], [-9.673, -13.542, -3.42], [-9.673, -9.673, -3.42], [-1.935, -5.804, -3.42], [-5.804, -5.804, -3.42], [-1.935, 0.0, -2.052], [-5.804, -11.608, -2.052], [-5.804, -7.738, -2.052], [-5.804, 0.0, -2.052], [-9.673, -11.608, -2.052], [-1.935, -7.738, -2.052], [-1.935, -3.869, -2.052], [-5.804, -3.869, -2.052], [-7.738, -3.869, -0.684], [-3.869, -15.477, -0.684], [-3.869, -11.608, -0.684], [-3.869, -3.869, -0.684], [-7.738, -15.477, -0.684], [-7.738, -11.608, -0.684], [-7.738, -7.738, -0.684], [-3.869, -7.738, -0.684], [-7.738, -1.935, 0.684], [-3.869, -13.542, 0.684], [-3.869, -9.673, 0.684], [-3.869, -1.935, 0.684], [-7.738, -13.542, 0.684], [-7.738, -9.673, 0.684], [-7.738, -5.804, 0.684], [-3.869, -5.804, 0.684], [-5.804, -5.804, 2.052], [-5.804, -1.935, 2.052], [-9.673, -13.542, 2.052], [-1.935, -5.804, 2.052], [-1.935, -1.935, 2.052], [-5.804, -13.542, 2.052], [-5.804, -9.673, 2.052], [-9.673, -9.673, 2.052], [-5.804, -3.869, 3.42], [-9.673, -15.477, 3.42], [-9.673, -11.608, 3.42], [-1.935, -3.869, 3.42], [-5.804, -15.477, 3.42], [-5.804, -11.608, 3.42], [-5.804, -7.738, 3.42], [-1.935, -7.738, 3.42], [-3.869, -7.738, 4.788], [-3.869, -3.869, 4.788], [-7.738, -15.477, 4.788], [-7.738, -7.738, 4.788], [-7.738, -3.869, 4.788], [-3.869, -15.477, 4.788], [-3.869, -11.608, 4.788], [-7.738, -11.608, 4.788], [-3.872, -5.804, 6.162], [-3.877, -1.942, 6.15], [-7.747, -13.539, 6.149], [-7.74, -5.803, 6.16], [-7.731, -1.938, 6.158], [-3.861, -13.539, 6.153], [-3.871, -9.672, 6.168], [-7.74, -9.671, 6.16], [-5.806, -13.53, 7.5], [-1.94, -1.949, 7.506], [-5.811, -9.679, 7.539], [-1.936, -5.798, 7.533], [-9.67, -9.663, 7.54], [-9.671, -13.545, 7.536], [-5.808, -5.804, 7.536], [-5.798, -1.939, 7.54], [-5.816, -15.475, 8.828], [-5.817, -11.623, 8.904], [-1.938, -3.863, 8.905], [-9.662, -11.602, 8.902], [-9.652, -15.481, 8.904], [-5.806, -3.877, 8.918], [-5.818, -7.741, 8.908], [-1.931, -7.721, 8.916], [-3.908, -15.486, 10.194], [-7.687, -15.458, 10.26], [-3.868, -11.618, 10.251], [-7.75, -3.875, 10.285], [-7.742, -11.634, 10.3], [-3.865, -3.857, 10.288], [-3.881, -7.714, 10.266], [-7.74, -7.726, 10.302], [-7.735, -1.912, 11.608], [-3.849, -13.579, 11.561], [-3.851, -1.907, 11.634], [-7.725, -13.56, 11.702], [-7.744, -9.684, 11.646], [-3.872, -9.663, 11.61], [-3.878, -5.796, 11.665], [-7.733, -5.789, 11.694], [-9.717, -14.205, 12.904], [-5.815, -1.294, 12.905], [-9.711, -9.971, 12.996], [-5.788, -5.409, 13.06], [-1.95, -6.037, 13.047], [-1.899, -1.957, 13.004], [-5.781, -9.457, 12.983], [-5.724, -13.435, 12.99], [-9.591, -12.03, 14.503], [-5.47, -3.314, 14.635], [-9.447, -8.097, 14.721], [-1.64, -4.036, 14.725], [-5.443, -15.381, 14.64], [-5.491, -7.362, 14.847], [-5.279, -11.496, 14.569], [-7.219, -1.454, 15.382], [-10.827, -14.235, 15.416], [-7.234, -5.336, 15.396], [-7.206, -9.315, 15.229], [-3.442, -10.012, 15.549], [-3.3, -6.099, 15.396], [-3.373, -2.013, 15.271], [-7.476, -11.883, 15.852], [-1.416, -2.526, 16.994], [-5.474, 0.004, 17.11], [-5.445, -13.388, 16.638], [-9.215, -7.055, 17.132], [-5.518, -4.203, 17.108], [-9.573, -11.203, 17.253], [-5.566, -8.682, 17.211], [-10.874, -13.188, 17.943], [-7.002, -10.64, 18.101], [-3.069, -8.808, 18.009], [-6.778, -1.964, 18.037], [-6.78, -15.594, 17.039], [-6.82, -6.356, 17.916], [-2.941, -4.549, 17.475], [-1.327, -0.835, 19.152], [-9.066, -14.301, 19.513], [-5.117, -11.99, 19.39], [-8.9, -5.302, 19.309], [-4.97, -3.271, 19.554], [-8.894, -9.637, 19.608], [-5.007, -7.572, 19.58], [-11.707, -14.344, 20.2], [-7.858, -12.197, 20.117], [-3.8, -9.998, 20.317], [-7.799, -3.189, 20.118], [-3.947, -1.019, 19.87], [-7.721, -7.484, 20.376], [-3.774, -5.468, 20.074], [-2.003, -1.998, 21.539], [-6.042, 0.031, 21.882], [-5.878, -13.282, 21.745], [-9.774, -6.439, 21.728], [-6.036, -4.231, 21.916], [-9.775, -11.238, 21.794], [-5.914, -8.871, 21.724], [-11.162, -13.205, 22.917], [-6.97, -11.066, 22.342], [-2.941, -8.672, 22.57], [-7.319, -2.014, 22.63], [-7.254, -15.358, 22.249], [-7.212, -6.332, 22.878], [-3.326, -3.965, 22.302]]}}, {"contact_face": "(001)", "contact_strains_percent": [5.5, 0.3], "area_angstrom2": 89.8, "formula": "Al48Ga69P56", "electron_barrier_eV": 0.81, "hole_barrier_eV": 1.45, "interface_energy_J_per_m2": 0.59, "rough_electron_barriers_at_the_semiconductors_upper_and_lower_faces_from_the_field_in_its_middle_eV": [0.95, 0.67], "k_mesh": [4, 2, 1], "largest_force_eV_per_angstrom": 0.089, "relaxation_settled": true, "thickest_mixed_layer_angstrom": 1.6, "contact_atoms": 69, "contact_atoms_over_3.6_angstrom_from_the_semiconductors": 52, "structure_from_the_learned_potential": {"lattice_angstrom": [[-7.738, 0.0, 0.0], [-3.869, -11.608, 0.0], [-3.404, -3.241, 39.165]], "species": ["Ga", "Ga", "Ga", "Ga", "Ga", "Ga", "Ga", "Ga", "Ga", "Ga", "Ga", "Ga", "Ga", "Ga", "P", "P", "Ga", "Ga", "Ga", "Ga", "Ga", "Ga", "P", "P", "P", "P", "P", "P", "Al", "Al", "Al", "Al", "Al", "Al", "P", "P", "P", "P", "P", "P", "Al", "Al", "Al", "Al", "Al", "Al", "P", "P", "P", "P", "P", "P", "Al", "Al", "Al", "Al", "Al", "Al", "P", "P", "P", "P", "P", "P", "Al", "Al", "Al", "Al", "Al", "Al", "P", "P", "P", "P", "P", "P", "Al", "Al", "Al", "Al", "Al", "Al", "P", "P", "P", "P", "P", "P", "Al", "Al", "Al", "Al", "Al", "Al", "P", "P", "P", "P", "P", "P", "Al", "Al", "Al", "Al", "Al", "Al", "P", "P", "P", "P", "P", "P", "Al", "Al", "Al", "Al", "Al", "Al", "P", "P", "P", "P", "P", "P", "Ga", "Ga", "Ga", "Ga", "Ga", "Ga", "Ga", "Ga", "Ga", "Ga", "Ga", "Ga", "Ga", "Ga", "Ga", "Ga", "Ga", "Ga", "Ga", "Ga", "Ga", "Ga", "Ga", "Ga", "Ga", "Ga", "Ga", "Ga", "Ga", "Ga", "Ga", "Ga", "Ga", "Ga", "Ga", "Ga", "Ga", "Ga", "Ga", "Ga", "Ga", "Ga", "Ga", "Ga", "Ga", "Ga", "Ga", "Ga", "Ga"], "cartesian_positions_angstrom": [[-5.664, -8.726, -17.691], [-7.72, -10.494, -15.467], [-7.786, -4.355, -14.906], [-1.603, -2.15, -14.862], [-1.689, -6.364, -14.79], [-5.625, -9.176, -14.71], [-5.563, -5.48, -14.571], [-3.936, -3.36, -14.443], [-9.845, -9.995, -14.193], [-7.174, -0.739, -13.816], [-4.626, -0.74, -13.562], [-6.047, -3.147, -13.095], [-5.873, -11.527, -13.691], [-1.909, -4.132, -13.122], [-5.716, -7.444, -13.121], [-9.665, -7.91, -13.024], [-7.677, -7.714, -11.733], [-3.96, -3.864, -11.612], [-3.348, -0.072, -11.479], [-0.564, -0.003, -11.56], [-3.86, -7.691, -11.67], [-7.813, -3.847, -11.496], [-7.685, -9.658, -10.349], [-7.719, -5.84, -10.266], [-3.9, -9.658, -10.344], [-3.821, -1.968, -10.189], [-3.879, -5.804, -10.261], [-7.797, -1.889, -10.206], [-9.664, -9.687, -8.988], [-5.794, -9.639, -8.897], [-9.668, -5.813, -8.899], [-5.798, -5.814, -8.875], [-5.807, -1.893, -8.895], [-1.935, -1.968, -8.784], [-9.676, -7.768, -7.574], [-9.669, -11.574, -7.548], [-5.802, -7.733, -7.51], [-5.808, -3.852, -7.551], [-5.808, -11.582, -7.523], [-1.925, -3.916, -7.487], [-7.752, -7.742, -6.159], [-7.723, -3.873, -6.14], [-3.856, -7.744, -6.156], [-3.879, -3.872, -6.147], [-3.871, 0.008, -6.151], [0.001, 0.008, -6.155], [-7.738, -5.804, -4.788], [-7.738, -1.935, -4.788], [-3.869, -5.804, -4.788], [-3.869, -1.935, -4.788], [-7.738, -9.673, -4.788], [-3.869, -9.673, -4.788], [-5.804, -9.673, -3.42], [-5.804, -5.804, -3.42], [-9.673, -9.673, -3.42], [-1.935, -5.804, -3.42], [-1.935, -1.935, -3.42], [-5.804, -1.935, -3.42], [-5.804, -7.738, -2.052], [-5.804, -3.869, -2.052], [-9.673, -7.738, -2.052], [-1.935, -3.869, -2.052], [-1.935, 0.0, -2.052], [-5.804, 0.0, -2.052], [-3.869, -11.608, -0.684], [-3.869, -7.738, -0.684], [-7.738, -11.608, -0.684], [-7.738, -7.738, -0.684], [-7.738, -3.869, -0.684], [-3.869, -3.869, -0.684], [-3.869, -9.673, 0.684], [-3.869, -5.804, 0.684], [-7.738, -9.673, 0.684], [-7.738, -5.804, 0.684], [-7.738, -1.935, 0.684], [-3.869, -1.935, 0.684], [-5.804, -1.935, 2.052], [-9.673, -9.673, 2.052], [-1.935, -1.935, 2.052], [-5.804, -9.673, 2.052], [-5.804, -5.804, 2.052], [-1.935, -5.804, 2.052], [-9.673, -11.608, 3.42], [-9.673, -7.738, 3.42], [-5.804, -11.608, 3.42], [-5.804, -7.738, 3.42], [-5.804, -3.869, 3.42], [-1.935, -3.869, 3.42], [-3.869, -3.869, 4.788], [-7.738, -11.608, 4.788], [-7.738, -3.869, 4.788], [-3.869, -11.608, 4.788], [-3.869, -7.738, 4.788], [-7.738, -7.738, 4.788], [-3.862, -1.938, 6.17], [-7.743, -9.678, 6.157], [-7.745, -1.938, 6.169], [-3.869, -9.673, 6.149], [-3.864, -5.796, 6.161], [-7.744, -5.8, 6.15], [-5.811, -5.791, 7.509], [-5.801, -9.687, 7.512], [-9.68, -9.664, 7.523], [-5.803, -1.943, 7.531], [-9.665, -5.802, 7.535], [-1.934, -1.94, 7.56], [-5.819, -7.736, 8.841], [-9.682, -11.606, 8.887], [-5.789, -11.597, 8.924], [-5.815, -3.879, 8.92], [-9.678, -7.734, 8.904], [-1.917, -3.885, 8.947], [-7.757, -11.567, 10.245], [-3.918, -7.741, 10.221], [-7.711, -7.729, 10.24], [-3.879, -3.91, 10.279], [-11.58, -11.6, 10.296], [-7.721, -3.854, 10.339], [-3.864, -1.926, 11.541], [-7.755, -9.643, 11.634], [-3.924, -5.862, 11.673], [-3.827, -9.642, 11.612], [-7.732, -5.824, 11.664], [-7.71, -1.9, 11.732], [-9.662, -8.996, 12.944], [-9.696, -6.418, 12.88], [-5.7, -1.935, 13.012], [-2.001, -1.983, 12.996], [-5.838, -6.076, 13.079], [-5.778, -9.752, 12.913], [-2.338, -3.974, 14.464], [-5.655, -3.927, 14.561], [-2.152, -0.058, 14.658], [-5.778, -8.122, 14.81], [-9.998, -10.184, 15.083], [-4.732, -0.897, 15.144], [-9.519, -6.235, 15.454], [-7.041, -5.957, 15.595], [-7.907, -3.137, 15.789], [-7.523, -9.818, 15.857], [-7.679, -0.471, 15.924], [-3.48, -7.988, 15.907], [-3.934, -3.315, 16.44], [-9.605, -9.181, 17.633], [-5.465, -7.052, 17.395], [-1.459, -4.428, 17.692], [-5.937, -1.833, 17.363], [-5.919, -11.382, 17.476], [-6.22, -4.437, 17.658], [-2.667, -2.153, 18.383], [-10.993, -11.205, 18.357], [-6.924, -8.887, 18.245], [-3.011, -6.513, 18.176], [-8.716, -7.61, 19.755], [-4.828, -5.204, 19.843], [-8.983, -3.105, 20.336], [-4.478, -0.289, 18.887], [-4.939, -9.877, 19.827], [-7.58, -5.302, 19.886], [-4.029, -2.782, 20.623], [-7.714, -0.758, 20.588], [-7.462, -10.01, 20.565], [-3.436, -7.989, 20.534], [-9.458, -9.203, 22.04], [-6.39, -6.345, 22.031], [-2.669, -3.952, 22.634], [-6.506, -3.002, 21.33], [-5.663, -11.188, 22.131], [-7.994, -4.545, 22.94], [-3.254, -1.425, 22.96], [-10.985, -11.068, 23.076], [-6.95, -8.688, 22.9], [-3.788, -6.114, 22.145]]}, "structure_relaxed_in_r2scan": {"lattice_angstrom": [[-7.738, 0.0, 0.0], [-3.869, -11.608, 0.0], [-3.382, -3.229, 39.156]], "species": ["Ga", "Ga", "Ga", "Ga", "Ga", "Ga", "Ga", "Ga", "Ga", "Ga", "Ga", "Ga", "Ga", "Ga", "P", "P", "Ga", "Ga", "Ga", "Ga", "Ga", "Ga", "P", "P", "P", "P", "P", "P", "Al", "Al", "Al", "Al", "Al", "Al", "P", "P", "P", "P", "P", "P", "Al", "Al", "Al", "Al", "Al", "Al", "P", "P", "P", "P", "P", "P", "Al", "Al", "Al", "Al", "Al", "Al", "P", "P", "P", "P", "P", "P", "Al", "Al", "Al", "Al", "Al", "Al", "P", "P", "P", "P", "P", "P", "Al", "Al", "Al", "Al", "Al", "Al", "P", "P", "P", "P", "P", "P", "Al", "Al", "Al", "Al", "Al", "Al", "P", "P", "P", "P", "P", "P", "Al", "Al", "Al", "Al", "Al", "Al", "P", "P", "P", "P", "P", "P", "Al", "Al", "Al", "Al", "Al", "Al", "P", "P", "P", "P", "P", "P", "Ga", "Ga", "Ga", "Ga", "Ga", "Ga", "Ga", "Ga", "Ga", "Ga", "Ga", "Ga", "Ga", "Ga", "Ga", "Ga", "Ga", "Ga", "Ga", "Ga", "Ga", "Ga", "Ga", "Ga", "Ga", "Ga", "Ga", "Ga", "Ga", "Ga", "Ga", "Ga", "Ga", "Ga", "Ga", "Ga", "Ga", "Ga", "Ga", "Ga", "Ga", "Ga", "Ga", "Ga", "Ga", "Ga", "Ga", "Ga", "Ga"], "cartesian_positions_angstrom": [[-5.641, -8.727, -17.658], [-7.748, -10.477, -15.466], [-7.768, -4.37, -15.044], [-1.592, -2.08, -14.92], [-1.674, -6.422, -14.826], [-5.636, -9.183, -14.743], [-5.53, -5.458, -14.532], [-3.939, -3.354, -14.411], [-9.843, -10.007, -14.127], [-7.137, -0.71, -13.792], [-4.606, -0.729, -13.599], [-6.107, -3.112, -13.157], [-5.893, -11.541, -13.71], [-1.855, -4.112, -13.211], [-5.721, -7.449, -13.134], [-9.673, -7.896, -13.002], [-7.675, -7.718, -11.739], [-3.954, -3.854, -11.647], [-3.355, -0.068, -11.495], [-0.56, 0.002, -11.579], [-3.871, -7.682, -11.667], [-7.797, -3.867, -11.499], [-7.686, -9.66, -10.345], [-7.719, -5.849, -10.258], [-3.909, -9.654, -10.337], [-3.831, -1.968, -10.202], [-3.876, -5.786, -10.269], [-7.808, -1.894, -10.213], [-9.667, -9.689, -8.997], [-5.8, -9.64, -8.903], [-9.671, -5.813, -8.906], [-5.796, -5.808, -8.882], [-5.817, -1.896, -8.909], [-1.944, -1.964, -8.798], [-9.677, -7.77, -7.572], [-9.673, -11.576, -7.551], [-5.8, -7.732, -7.51], [-5.811, -3.85, -7.547], [-5.81, -11.58, -7.521], [-1.928, -3.914, -7.489], [-7.751, -7.742, -6.165], [-7.726, -3.874, -6.146], [-3.856, -7.743, -6.161], [-3.881, -3.873, -6.154], [-3.874, 0.008, -6.158], [0.0, 0.008, -6.162], [-7.738, -5.804, -4.788], [-7.738, -1.935, -4.788], [-3.869, -5.804, -4.788], [-3.869, -1.935, -4.788], [-7.738, -9.673, -4.788], [-3.869, -9.673, -4.788], [-5.804, -9.673, -3.42], [-5.804, -5.804, -3.42], [-9.673, -9.673, -3.42], [-1.935, -5.804, -3.42], [-1.935, -1.935, -3.42], [-5.804, -1.935, -3.42], [-5.804, -7.738, -2.052], [-5.804, -3.869, -2.052], [-9.673, -7.738, -2.052], [-1.935, -3.869, -2.052], [-1.935, 0.0, -2.052], [-5.804, 0.0, -2.052], [-3.869, -11.608, -0.684], [-3.869, -7.738, -0.684], [-7.738, -11.608, -0.684], [-7.738, -7.738, -0.684], [-7.738, -3.869, -0.684], [-3.869, -3.869, -0.684], [-3.869, -9.673, 0.684], [-3.869, -5.804, 0.684], [-7.738, -9.673, 0.684], [-7.738, -5.804, 0.684], [-7.738, -1.935, 0.684], [-3.869, -1.935, 0.684], [-5.804, -1.935, 2.052], [-9.673, -9.673, 2.052], [-1.935, -1.935, 2.052], [-5.804, -9.673, 2.052], [-5.804, -5.804, 2.052], [-1.935, -5.804, 2.052], [-9.673, -11.608, 3.42], [-9.673, -7.738, 3.42], [-5.804, -11.608, 3.42], [-5.804, -7.738, 3.42], [-5.804, -3.869, 3.42], [-1.935, -3.869, 3.42], [-3.869, -3.869, 4.788], [-7.738, -11.608, 4.788], [-7.738, -3.869, 4.788], [-3.869, -11.608, 4.788], [-3.869, -7.738, 4.788], [-7.738, -7.738, 4.788], [-3.86, -1.938, 6.167], [-7.742, -9.679, 6.153], [-7.742, -1.938, 6.167], [-3.868, -9.674, 6.151], [-3.862, -5.797, 6.161], [-7.743, -5.8, 6.148], [-5.812, -5.789, 7.514], [-5.804, -9.692, 7.52], [-9.676, -9.668, 7.528], [-5.8, -1.946, 7.534], [-9.663, -5.802, 7.54], [-1.933, -1.944, 7.563], [-5.823, -7.737, 8.841], [-9.678, -11.611, 8.886], [-5.793, -11.606, 8.927], [-5.817, -3.877, 8.918], [-9.67, -7.737, 8.899], [-1.913, -3.886, 8.945], [-7.759, -11.578, 10.264], [-3.913, -7.749, 10.212], [-7.712, -7.732, 10.256], [-3.878, -3.917, 10.281], [-11.579, -11.615, 10.298], [-7.718, -3.859, 10.352], [-3.877, -1.945, 11.565], [-7.757, -9.649, 11.647], [-3.919, -5.87, 11.652], [-3.827, -9.651, 11.599], [-7.729, -5.826, 11.684], [-7.706, -1.905, 11.745], [-9.682, -9.03, 12.947], [-9.705, -6.415, 12.883], [-5.706, -1.976, 13.063], [-2.004, -1.987, 12.995], [-5.82, -6.078, 13.08], [-5.766, -9.727, 12.916], [-2.287, -3.963, 14.508], [-5.721, -4.007, 14.585], [-2.135, -0.071, 14.659], [-5.81, -8.121, 14.82], [-9.99, -10.152, 15.115], [-4.697, -0.862, 15.161], [-9.585, -6.254, 15.489], [-7.118, -6.052, 15.669], [-7.879, -3.03, 15.76], [-7.531, -9.81, 15.86], [-7.651, -0.406, 15.907], [-3.513, -8.011, 15.95], [-3.953, -3.313, 16.425], [-9.645, -9.249, 17.659], [-5.475, -7.092, 17.451], [-1.477, -4.439, 17.627], [-5.933, -1.803, 17.366], [-5.896, -11.405, 17.41], [-6.213, -4.41, 17.538], [-2.718, -2.122, 18.355], [-11.045, -11.239, 18.379], [-6.892, -8.96, 18.284], [-3.019, -6.539, 18.248], [-8.736, -7.62, 19.688], [-4.872, -5.112, 19.759], [-8.961, -3.14, 20.28], [-4.507, -0.167, 18.892], [-4.892, -9.812, 19.849], [-7.576, -5.332, 19.865], [-3.987, -2.747, 20.606], [-7.697, -0.776, 20.607], [-7.458, -9.955, 20.597], [-3.402, -7.996, 20.66], [-9.445, -9.246, 22.096], [-6.416, -6.353, 21.998], [-2.647, -3.928, 22.628], [-6.472, -3.024, 21.299], [-5.652, -11.166, 22.081], [-7.98, -4.532, 22.927], [-3.181, -1.407, 22.934], [-10.982, -11.096, 23.048], [-6.913, -8.672, 22.918], [-3.851, -6.007, 22.057]]}}, {"contact_face": "(110)", "contact_strains_percent": [-1.8, -4.4], "area_angstrom2": 74.9, "formula": "Al40Ga63P47", "electron_barrier_eV": 0.88, "hole_barrier_eV": 1.38, "interface_energy_J_per_m2": 0.66, "rough_electron_barriers_at_the_semiconductors_upper_and_lower_faces_from_the_field_in_its_middle_eV": [0.97, 0.78], "k_mesh": [4, 4, 1], "largest_force_eV_per_angstrom": 0.069, "relaxation_settled": true, "thickest_mixed_layer_angstrom": 1.4, "contact_atoms": 63, "contact_atoms_over_3.6_angstrom_from_the_semiconductors": 46, "structure_from_the_learned_potential": {"lattice_angstrom": [[3.869, 7.738, 0.0], [-7.738, 3.869, 0.0], [2.1, 1.757, 40.394]], "species": ["Ga", "Ga", "Ga", "Ga", "Ga", "Ga", "Ga", "Ga", "Ga", "Ga", "P", "Ga", "Ga", "Ga", "Ga", "Ga", "P", "P", "P", "P", "P", "Al", "Al", "Al", "Al", "Al", "P", "P", "P", "P", "P", "Al", "Al", "Al", "Al", "Al", "P", "P", "P", "P", "P", "Al", "Al", "Al", "Al", "Al", "P", "P", "P", "P", "P", "Al", "Al", "Al", "Al", "Al", "P", "P", "P", "P", "P", "Al", "Al", "Al", "Al", "Al", "P", "P", "P", "P", "P", "Al", "Al", "Al", "Al", "Al", "P", "P", "P", "P", "P", "Al", "Al", "Al", "Al", "Al", "P", "P", "P", "P", "P", "Al", "Al", "Al", "Al", "Al", "P", "P", "P", "P", "P", "Ga", "Ga", "Ga", "Ga", "Ga", "P", "Ga", "Ga", "Ga", "Ga", "Ga", "Ga", "Ga", "Ga", "Ga", "Ga", "Ga", "Ga", "Ga", "Ga", "Ga", "Ga", "Ga", "Ga", "Ga", "Ga", "Ga", "Ga", "Ga", "Ga", "Ga", "Ga", "Ga", "Ga", "Ga", "Ga", "Ga", "Ga", "Ga", "Ga", "Ga", "Ga", "Ga", "Ga", "Ga", "Ga", "Ga", "Ga", "Ga"], "cartesian_positions_angstrom": [[-2.466, 1.846, -14.35], [-3.828, 11.269, -14.769], [-2.928, 5.686, -14.824], [-1.361, 9.836, -14.517], [0.051, 3.801, -14.703], [-5.527, 5.958, -14.251], [-1.943, 4.021, -13.159], [-1.934, 7.623, -13.281], [1.834, 7.177, -13.306], [2.005, 4.416, -13.122], [-5.783, 3.919, -12.992], [0.007, 3.94, -11.581], [-3.918, 11.581, -11.682], [-3.843, 3.874, -11.577], [-0.039, 7.628, -11.67], [-3.793, 7.767, -11.641], [-0.013, 1.932, -10.328], [-3.884, 5.837, -10.263], [0.009, 9.612, -10.325], [0.003, 5.817, -10.17], [-3.853, 9.684, -10.253], [-5.827, 5.805, -8.911], [-1.936, 1.924, -8.928], [1.958, 5.809, -8.861], [-1.956, 5.814, -8.863], [-1.908, 9.669, -8.904], [1.947, 7.754, -7.526], [-5.794, 3.871, -7.546], [-5.811, 7.73, -7.528], [-1.948, 3.856, -7.544], [-1.939, 7.752, -7.517], [0.004, 7.741, -6.152], [-3.871, 3.867, -6.155], [-3.876, 7.738, -6.148], [0.013, 0.001, -6.155], [-0.011, 3.867, -6.158], [0.0, 9.673, -4.788], [-3.869, 5.804, -4.788], [-3.869, 9.673, -4.788], [0.0, 1.935, -4.788], [0.0, 5.804, -4.788], [1.935, 5.804, -3.42], [-1.935, 1.935, -3.42], [-1.935, 5.804, -3.42], [-1.935, 9.673, -3.42], [-5.804, 5.804, -3.42], [1.935, 7.738, -2.052], [-1.935, 3.869, -2.052], [-1.935, 7.738, -2.052], [-5.804, 3.869, -2.052], [1.935, 3.869, -2.052], [-3.869, 7.738, -0.684], [0.0, 0.0, -0.684], [0.0, 3.869, -0.684], [0.0, 7.738, -0.684], [-3.869, 3.869, -0.684], [-3.869, 9.673, 0.684], [0.0, 1.935, 0.684], [0.0, 5.804, 0.684], [-3.869, 1.935, 0.684], [-3.869, 5.804, 0.684], [-1.935, 5.804, 2.052], [-1.935, 9.673, 2.052], [-5.804, 5.804, 2.052], [1.935, 5.804, 2.052], [-1.935, 1.935, 2.052], [-1.935, 7.738, 3.42], [-5.804, 3.869, 3.42], [1.935, 3.869, 3.42], [1.935, 7.738, 3.42], [-1.935, 3.869, 3.42], [0.0, 3.869, 4.788], [0.0, 7.738, 4.788], [-3.869, 3.869, 4.788], [-3.869, 7.738, 4.788], [0.0, 0.0, 4.788], [0.004, 5.806, 6.162], [-3.871, 1.93, 6.158], [-3.878, 5.804, 6.156], [-3.861, 9.674, 6.158], [0.0, 1.934, 6.167], [-1.942, 5.818, 7.515], [-1.941, 1.925, 7.53], [1.946, 5.808, 7.527], [-1.93, 9.672, 7.534], [-5.803, 5.796, 7.542], [-1.981, 3.88, 8.867], [-5.785, 7.744, 8.894], [-1.918, 7.741, 8.91], [-5.818, 3.853, 8.93], [1.957, 7.733, 8.925], [-0.035, 3.878, 10.182], [-3.846, 7.755, 10.279], [-3.881, 3.884, 10.288], [0.02, 7.717, 10.28], [-7.734, 3.851, 10.332], [-0.014, 5.748, 11.596], [0.0, 1.994, 11.587], [-3.917, 5.83, 11.662], [-3.807, 1.928, 11.636], [-3.901, 9.648, 11.742], [-1.955, 5.75, 12.961], [-5.857, 6.37, 12.942], [-1.86, 9.709, 12.991], [1.828, 5.142, 13.027], [-1.866, 1.889, 13.019], [-1.587, 7.704, 14.326], [2.584, 7.603, 14.354], [-6.177, 4.062, 14.467], [-2.082, 3.789, 14.604], [0.397, 6.442, 15.034], [-5.672, 6.558, 15.529], [-4.325, 2.298, 15.636], [-3.334, 7.391, 15.818], [0.045, 4.068, 16.135], [-3.786, 10.776, 16.388], [1.405, 8.248, 16.786], [-3.428, 4.862, 16.479], [-3.832, 8.774, 17.852], [-0.033, 6.286, 17.661], [-5.863, 4.666, 17.339], [-1.826, 2.911, 17.534], [-2.403, 6.622, 18.261], [1.576, 4.378, 18.4], [-4.341, 2.765, 18.334], [-0.434, 0.778, 18.542], [-4.025, 5.261, 19.583], [-0.181, 3.192, 19.619], [-2.035, 9.083, 19.684], [1.663, 7.002, 19.476], [-2.697, 3.162, 20.402], [-6.402, 5.093, 20.464], [-0.74, 7.035, 20.443], [-4.557, 9.167, 20.536], [-4.756, 6.946, 21.6], [-0.925, 4.828, 21.549], [-2.737, 10.702, 21.698], [1.137, 8.677, 21.499], [-3.398, 4.895, 22.423], [0.463, 2.769, 22.451], [-1.22, 8.783, 22.531], [2.675, 7.117, 22.735], [-4.966, 3.456, 23.758], [-0.868, 1.67, 24.284], [-2.88, 7.329, 23.581], [0.895, 5.435, 23.342], [0.529, 9.297, 24.452], [-3.485, 11.098, 24.915], [-1.504, 5.213, 24.284], [-5.384, 7.292, 24.218]]}, "structure_relaxed_in_r2scan": {"lattice_angstrom": [[3.869, 7.738, 0.0], [-7.738, 3.869, 0.0], [2.098, 1.814, 40.49]], "species": ["Ga", "Ga", "Ga", "Ga", "Ga", "Ga", "Ga", "Ga", "Ga", "Ga", "P", "Ga", "Ga", "Ga", "Ga", "Ga", "P", "P", "P", "P", "P", "Al", "Al", "Al", "Al", "Al", "P", "P", "P", "P", "P", "Al", "Al", "Al", "Al", "Al", "P", "P", "P", "P", "P", "Al", "Al", "Al", "Al", "Al", "P", "P", "P", "P", "P", "Al", "Al", "Al", "Al", "Al", "P", "P", "P", "P", "P", "Al", "Al", "Al", "Al", "Al", "P", "P", "P", "P", "P", "Al", "Al", "Al", "Al", "Al", "P", "P", "P", "P", "P", "Al", "Al", "Al", "Al", "Al", "P", "P", "P", "P", "P", "Al", "Al", "Al", "Al", "Al", "P", "P", "P", "P", "P", "Ga", "Ga", "Ga", "Ga", "Ga", "P", "Ga", "Ga", "Ga", "Ga", "Ga", "Ga", "Ga", "Ga", "Ga", "Ga", "Ga", "Ga", "Ga", "Ga", "Ga", "Ga", "Ga", "Ga", "Ga", "Ga", "Ga", "Ga", "Ga", "Ga", "Ga", "Ga", "Ga", "Ga", "Ga", "Ga", "Ga", "Ga", "Ga", "Ga", "Ga", "Ga", "Ga", "Ga", "Ga", "Ga", "Ga", "Ga", "Ga"], "cartesian_positions_angstrom": [[-2.434, 1.804, -14.453], [-3.883, 11.217, -14.836], [-2.94, 5.687, -14.768], [-1.384, 9.885, -14.593], [0.021, 3.783, -14.738], [-5.499, 5.957, -14.246], [-1.963, 3.961, -13.182], [-1.978, 7.673, -13.308], [1.847, 7.168, -13.271], [2.018, 4.436, -13.176], [-5.762, 3.909, -12.999], [-0.003, 3.948, -11.582], [-3.907, 11.58, -11.707], [-3.83, 3.866, -11.567], [-0.06, 7.642, -11.682], [-3.826, 7.773, -11.603], [0.005, 1.933, -10.337], [-3.882, 5.828, -10.253], [0.007, 9.61, -10.31], [-0.006, 5.823, -10.172], [-3.845, 9.699, -10.24], [-5.826, 5.805, -8.911], [-1.927, 1.927, -8.939], [1.958, 5.812, -8.865], [-1.959, 5.812, -8.858], [-1.905, 9.672, -8.897], [1.948, 7.758, -7.525], [-5.794, 3.873, -7.536], [-5.808, 7.73, -7.527], [-1.943, 3.85, -7.538], [-1.939, 7.751, -7.51], [0.006, 7.741, -6.156], [-3.868, 3.868, -6.157], [-3.876, 7.738, -6.151], [0.011, 0.001, -6.158], [-0.007, 3.869, -6.161], [0.0, 9.673, -4.788], [-3.869, 5.804, -4.788], [-3.869, 9.673, -4.788], [0.0, 1.935, -4.788], [0.0, 5.804, -4.788], [1.935, 5.804, -3.42], [-1.935, 1.935, -3.42], [-1.935, 5.804, -3.42], [-1.935, 9.673, -3.42], [-5.804, 5.804, -3.42], [1.935, 7.738, -2.052], [-1.935, 3.869, -2.052], [-1.935, 7.738, -2.052], [-5.804, 3.869, -2.052], [1.935, 3.869, -2.052], [-3.869, 7.738, -0.684], [0.0, 0.0, -0.684], [0.0, 3.869, -0.684], [0.0, 7.738, -0.684], [-3.869, 3.869, -0.684], [-3.869, 9.673, 0.684], [0.0, 1.935, 0.684], [0.0, 5.804, 0.684], [-3.869, 1.935, 0.684], [-3.869, 5.804, 0.684], [-1.935, 5.804, 2.052], [-1.935, 9.673, 2.052], [-5.804, 5.804, 2.052], [1.935, 5.804, 2.052], [-1.935, 1.935, 2.052], [-1.935, 7.738, 3.42], [-5.804, 3.869, 3.42], [1.935, 3.869, 3.42], [1.935, 7.738, 3.42], [-1.935, 3.869, 3.42], [0.0, 3.869, 4.788], [0.0, 7.738, 4.788], [-3.869, 3.869, 4.788], [-3.869, 7.738, 4.788], [0.0, 0.0, 4.788], [0.003, 5.805, 6.158], [-3.872, 1.93, 6.154], [-3.881, 5.804, 6.154], [-3.865, 9.674, 6.154], [-0.001, 1.932, 6.164], [-1.944, 5.812, 7.513], [-1.943, 1.919, 7.529], [1.942, 5.804, 7.528], [-1.934, 9.67, 7.531], [-5.807, 5.794, 7.543], [-1.985, 3.873, 8.86], [-5.791, 7.741, 8.891], [-1.921, 7.736, 8.897], [-5.82, 3.849, 8.919], [1.95, 7.727, 8.917], [-0.044, 3.871, 10.182], [-3.847, 7.74, 10.27], [-3.886, 3.864, 10.282], [0.011, 7.716, 10.278], [-7.739, 3.847, 10.325], [-0.033, 5.748, 11.593], [-0.005, 1.985, 11.58], [-3.933, 5.808, 11.648], [-3.813, 1.916, 11.635], [-3.895, 9.637, 11.713], [-1.982, 5.765, 12.951], [-5.867, 6.395, 12.924], [-1.872, 9.727, 12.983], [1.834, 5.17, 12.997], [-1.87, 1.873, 13.024], [-1.608, 7.703, 14.31], [2.593, 7.576, 14.334], [-6.229, 4.035, 14.447], [-2.068, 3.776, 14.606], [0.378, 6.459, 15.023], [-5.692, 6.488, 15.506], [-4.271, 2.268, 15.624], [-3.375, 7.402, 15.785], [0.099, 4.09, 16.117], [-3.885, 10.693, 16.377], [1.438, 8.199, 16.808], [-3.432, 4.877, 16.432], [-3.833, 8.733, 17.86], [-0.061, 6.29, 17.658], [-5.866, 4.483, 17.17], [-1.805, 2.855, 17.45], [-2.423, 6.616, 18.263], [1.557, 4.415, 18.476], [-4.272, 2.795, 18.36], [-0.317, 0.738, 18.538], [-3.973, 5.266, 19.673], [-0.229, 3.162, 19.577], [-2.031, 9.134, 19.658], [1.652, 7.066, 19.467], [-2.689, 3.173, 20.441], [-6.396, 5.138, 20.523], [-0.761, 7.037, 20.461], [-4.574, 9.166, 20.506], [-4.694, 6.955, 21.617], [-0.878, 4.802, 21.552], [-2.758, 10.714, 21.692], [1.159, 8.681, 21.475], [-3.327, 4.931, 22.501], [0.528, 2.79, 22.5], [-1.174, 8.836, 22.546], [2.641, 7.114, 22.746], [-5.015, 3.534, 23.754], [-0.9, 1.706, 24.262], [-2.83, 7.407, 23.642], [0.908, 5.412, 23.364], [0.514, 9.357, 24.565], [-3.549, 11.123, 24.931], [-1.457, 5.281, 24.345], [-5.312, 7.326, 24.278]]}}, {"contact_face": "(001)", "contact_strains_percent": [3.9, 1.9], "area_angstrom2": 89.8, "formula": "Al48Ga63P54", "electron_barrier_eV": 0.86, "hole_barrier_eV": 1.4, "interface_energy_J_per_m2": 0.71, "rough_electron_barriers_at_the_semiconductors_upper_and_lower_faces_from_the_field_in_its_middle_eV": [1.01, 0.71], "k_mesh": [4, 2, 1], "largest_force_eV_per_angstrom": 0.056, "relaxation_settled": true, "thickest_mixed_layer_angstrom": 0.0, "contact_atoms": 63, "contact_atoms_over_3.6_angstrom_from_the_semiconductors": 51, "structure_from_the_learned_potential": {"lattice_angstrom": [[-7.738, 0.0, 0.0], [-3.869, -11.608, 0.0], [-4.127, -2.917, 37.587]], "species": ["Ga", "Ga", "Ga", "Ga", "Ga", "Ga", "Ga", "Ga", "Ga", "Ga", "Ga", "Ga", "Ga", "Ga", "Ga", "Ga", "Ga", "P", "P", "P", "P", "P", "P", "Al", "Al", "Al", "Al", "Al", "Al", "P", "P", "P", "P", "P", "P", "Al", "Al", "Al", "Al", "Al", "Al", "P", "P", "P", "P", "P", "P", "Al", "Al", "Al", "Al", "Al", "Al", "P", "P", "P", "P", "P", "P", "Al", "Al", "Al", "Al", "Al", "Al", "P", "P", "P", "P", "P", "P", "Al", "Al", "Al", "Al", "Al", "Al", "P", "P", "P", "P", "P", "P", "Al", "Al", "Al", "Al", "Al", "Al", "P", "P", "P", "P", "P", "P", "Al", "Al", "Al", "Al", "Al", "Al", "P", "P", "P", "P", "P", "P", "Al", "Al", "Al", "Al", "Al", "Al", "P", "P", "P", "P", "P", "P", "Ga", "Ga", "Ga", "Ga", "Ga", "Ga", "Ga", "Ga", "Ga", "Ga", "Ga", "Ga", "Ga", "Ga", "Ga", "Ga", "Ga", "Ga", "Ga", "Ga", "Ga", "Ga", "Ga", "Ga", "Ga", "Ga", "Ga", "Ga", "Ga", "Ga", "Ga", "Ga", "Ga", "Ga", "Ga", "Ga", "Ga", "Ga", "Ga", "Ga", "Ga", "Ga", "Ga", "Ga", "Ga", "Ga"], "cartesian_positions_angstrom": [[-5.413, -9.646, -14.724], [-3.12, -2.595, -14.059], [-7.009, -5.111, -14.066], [-2.977, -7.008, -13.949], [-6.829, -0.74, -13.929], [-8.545, -10.956, -13.797], [-8.592, -8.392, -13.826], [-5.652, -3.019, -13.227], [-1.816, -4.723, -13.226], [-2.009, -0.351, -13.38], [-5.863, -7.351, -13.378], [-3.706, -3.831, -11.653], [-7.582, -3.906, -11.666], [-0.144, -0.09, -11.699], [-3.984, -7.642, -11.698], [-7.598, -7.78, -11.572], [-7.557, -11.565, -11.536], [-3.858, -9.671, -10.429], [-7.798, -1.967, -10.267], [-3.928, -5.769, -10.258], [-3.866, -1.922, -10.239], [-7.738, -5.815, -10.252], [-7.683, -9.664, -10.18], [-9.691, -9.672, -8.937], [-1.962, -5.796, -8.907], [-5.835, -1.938, -8.907], [-5.727, -9.668, -8.888], [-1.949, -1.946, -8.85], [-5.825, -5.793, -8.854], [-9.682, -11.6, -7.558], [-9.682, -7.743, -7.56], [-5.779, -7.74, -7.522], [-1.908, 0.007, -7.524], [-1.952, -3.885, -7.515], [-5.823, -3.852, -7.519], [-7.738, -7.745, -6.164], [-7.751, -3.869, -6.144], [-3.855, -7.736, -6.143], [-3.884, -3.869, -6.145], [-3.867, 0.007, -6.164], [0.013, -0.002, -6.143], [-7.738, -5.804, -4.788], [-7.738, -1.935, -4.788], [-3.869, -5.804, -4.788], [-3.869, -1.935, -4.788], [-7.738, -9.673, -4.788], [-3.869, -9.673, -4.788], [-5.804, -9.673, -3.42], [-5.804, -5.804, -3.42], [-9.673, -9.673, -3.42], [-1.935, -5.804, -3.42], [-1.935, -1.935, -3.42], [-5.804, -1.935, -3.42], [-5.804, -7.738, -2.052], [-5.804, -3.869, -2.052], [-9.673, -7.738, -2.052], [-1.935, -3.869, -2.052], [-1.935, 0.0, -2.052], [-5.804, 0.0, -2.052], [-3.869, -11.608, -0.684], [-3.869, -7.738, -0.684], [-7.738, -11.608, -0.684], [-7.738, -7.738, -0.684], [-7.738, -3.869, -0.684], [-3.869, -3.869, -0.684], [-3.869, -9.673, 0.684], [-3.869, -5.804, 0.684], [-7.738, -9.673, 0.684], [-7.738, -5.804, 0.684], [-7.738, -1.935, 0.684], [-3.869, -1.935, 0.684], [-5.804, -1.935, 2.052], [-9.673, -9.673, 2.052], [-1.935, -1.935, 2.052], [-5.804, -9.673, 2.052], [-5.804, -5.804, 2.052], [-1.935, -5.804, 2.052], [-9.673, -11.608, 3.42], [-9.673, -7.738, 3.42], [-5.804, -11.608, 3.42], [-5.804, -7.738, 3.42], [-5.804, -3.869, 3.42], [-1.935, -3.869, 3.42], [-3.869, -3.869, 4.788], [-7.738, -11.608, 4.788], [-7.738, -3.869, 4.788], [-3.869, -11.608, 4.788], [-3.869, -7.738, 4.788], [-7.738, -7.738, 4.788], [-3.868, -1.941, 6.146], [-7.746, -9.664, 6.164], [-7.739, -1.934, 6.145], [-3.864, -9.662, 6.173], [-3.862, -5.813, 6.167], [-7.747, -5.812, 6.158], [-1.934, -1.959, 7.507], [-5.804, -1.925, 7.506], [-5.811, -9.641, 7.532], [-5.81, -5.834, 7.519], [-9.667, -5.805, 7.552], [-9.668, -9.66, 7.56], [-1.936, -0.006, 8.825], [-5.818, -3.882, 8.831], [-5.773, -0.011, 8.905], [-1.928, -3.866, 8.921], [-9.664, -7.724, 8.969], [-5.842, -7.729, 8.97], [-3.926, -3.847, 10.212], [-0.03, -0.038, 10.185], [-7.67, -11.605, 10.249], [-3.879, -7.711, 10.309], [-7.689, -3.901, 10.259], [-7.762, -7.713, 10.403], [-3.858, -1.938, 11.6], [-3.848, -9.728, 11.555], [-3.974, -5.725, 11.637], [-7.674, -1.954, 11.577], [-7.724, -9.718, 11.712], [-7.761, -5.741, 11.784], [-9.711, -10.399, 12.839], [-5.767, -1.301, 12.906], [-2.071, -5.211, 12.905], [-1.881, -2.531, 12.809], [-5.712, -9.856, 12.961], [-5.795, -5.526, 13.174], [-5.911, -3.375, 14.578], [-5.901, -7.668, 14.402], [-2.072, -0.422, 14.362], [-10.15, -9.394, 15.052], [-2.329, -3.989, 15.266], [-2.508, -6.678, 15.087], [-4.354, -1.077, 15.233], [-8.161, -2.303, 15.254], [-8.044, -8.074, 15.52], [-4.89, -9.862, 15.482], [-1.142, -0.457, 16.911], [-4.421, -3.338, 16.773], [-8.425, -5.908, 16.947], [-4.578, -7.51, 16.702], [-8.465, -10.403, 16.855], [-3.422, -1.026, 17.794], [-6.963, -3.738, 17.197], [-3.102, -5.496, 17.64], [-6.868, -8.165, 17.812], [-10.9, -10.24, 17.607], [-7.028, -1.26, 18.641], [-3.306, -3.223, 19.277], [-7.022, -5.77, 19.132], [-3.276, -7.977, 18.982], [-7.335, -10.353, 19.282], [-4.925, -0.963, 20.155], [-8.507, -3.342, 19.416], [-4.614, -5.708, 19.773], [-8.645, -7.797, 19.84], [-4.818, -10.263, 19.605], [-0.868, -0.994, 21.001], [-4.684, -3.614, 21.454], [-8.561, -5.413, 21.229], [-4.714, -8.034, 21.216], [-8.624, -9.912, 21.501], [-3.082, -1.132, 22.332], [-7.19, -3.163, 21.784], [-3.149, -5.87, 21.976], [-7.058, -7.674, 21.978], [-11.128, -10.362, 21.824]]}, "structure_relaxed_in_r2scan": {"lattice_angstrom": [[-7.738, 0.0, 0.0], [-3.869, -11.608, 0.0], [-4.25, -2.902, 37.66]], "species": ["Ga", "Ga", "Ga", "Ga", "Ga", "Ga", "Ga", "Ga", "Ga", "Ga", "Ga", "Ga", "Ga", "Ga", "Ga", "Ga", "Ga", "P", "P", "P", "P", "P", "P", "Al", "Al", "Al", "Al", "Al", "Al", "P", "P", "P", "P", "P", "P", "Al", "Al", "Al", "Al", "Al", "Al", "P", "P", "P", "P", "P", "P", "Al", "Al", "Al", "Al", "Al", "Al", "P", "P", "P", "P", "P", "P", "Al", "Al", "Al", "Al", "Al", "Al", "P", "P", "P", "P", "P", "P", "Al", "Al", "Al", "Al", "Al", "Al", "P", "P", "P", "P", "P", "P", "Al", "Al", "Al", "Al", "Al", "Al", "P", "P", "P", "P", "P", "P", "Al", "Al", "Al", "Al", "Al", "Al", "P", "P", "P", "P", "P", "P", "Al", "Al", "Al", "Al", "Al", "Al", "P", "P", "P", "P", "P", "P", "Ga", "Ga", "Ga", "Ga", "Ga", "Ga", "Ga", "Ga", "Ga", "Ga", "Ga", "Ga", "Ga", "Ga", "Ga", "Ga", "Ga", "Ga", "Ga", "Ga", "Ga", "Ga", "Ga", "Ga", "Ga", "Ga", "Ga", "Ga", "Ga", "Ga", "Ga", "Ga", "Ga", "Ga", "Ga", "Ga", "Ga", "Ga", "Ga", "Ga", "Ga", "Ga", "Ga", "Ga", "Ga", "Ga"], "cartesian_positions_angstrom": [[-5.925, -9.666, -14.704], [-3.118, -2.697, -14.107], [-7.01, -5.042, -14.119], [-2.814, -7.158, -13.91], [-6.79, -0.586, -14.008], [-8.464, -10.97, -13.824], [-8.402, -8.413, -13.876], [-5.675, -2.942, -13.269], [-1.824, -4.79, -13.22], [-2.046, -0.49, -13.372], [-5.877, -7.192, -13.366], [-3.71, -3.824, -11.662], [-7.594, -3.917, -11.678], [-0.168, -0.076, -11.738], [-4.006, -7.657, -11.725], [-7.542, -7.772, -11.553], [-7.557, -11.58, -11.523], [-3.881, -9.675, -10.435], [-7.794, -1.962, -10.297], [-3.928, -5.772, -10.277], [-3.855, -1.935, -10.231], [-7.725, -5.812, -10.243], [-7.683, -9.668, -10.184], [-9.708, -9.674, -8.958], [-1.966, -5.799, -8.923], [-5.84, -1.94, -8.924], [-5.726, -9.674, -8.89], [-1.933, -1.943, -8.858], [-5.813, -5.795, -8.856], [-9.687, -11.6, -7.566], [-9.689, -7.747, -7.566], [-5.783, -7.744, -7.519], [-1.912, 0.004, -7.518], [-1.945, -3.887, -7.52], [-5.82, -3.85, -7.52], [-7.744, -7.745, -6.172], [-7.749, -3.87, -6.15], [-3.859, -7.737, -6.151], [-3.88, -3.867, -6.153], [-3.874, 0.005, -6.172], [0.012, -0.002, -6.151], [-7.738, -5.804, -4.788], [-7.738, -1.935, -4.788], [-3.869, -5.804, -4.788], [-3.869, -1.935, -4.788], [-7.738, -9.673, -4.788], [-3.869, -9.673, -4.788], [-5.804, -9.673, -3.42], [-5.804, -5.804, -3.42], [-9.673, -9.673, -3.42], [-1.935, -5.804, -3.42], [-1.935, -1.935, -3.42], [-5.804, -1.935, -3.42], [-5.804, -7.738, -2.052], [-5.804, -3.869, -2.052], [-9.673, -7.738, -2.052], [-1.935, -3.869, -2.052], [-1.935, 0.0, -2.052], [-5.804, 0.0, -2.052], [-3.869, -11.608, -0.684], [-3.869, -7.738, -0.684], [-7.738, -11.608, -0.684], [-7.738, -7.738, -0.684], [-7.738, -3.869, -0.684], [-3.869, -3.869, -0.684], [-3.869, -9.673, 0.684], [-3.869, -5.804, 0.684], [-7.738, -9.673, 0.684], [-7.738, -5.804, 0.684], [-7.738, -1.935, 0.684], [-3.869, -1.935, 0.684], [-5.804, -1.935, 2.052], [-9.673, -9.673, 2.052], [-1.935, -1.935, 2.052], [-5.804, -9.673, 2.052], [-5.804, -5.804, 2.052], [-1.935, -5.804, 2.052], [-9.673, -11.608, 3.42], [-9.673, -7.738, 3.42], [-5.804, -11.608, 3.42], [-5.804, -7.738, 3.42], [-5.804, -3.869, 3.42], [-1.935, -3.869, 3.42], [-3.869, -3.869, 4.788], [-7.738, -11.608, 4.788], [-7.738, -3.869, 4.788], [-3.869, -11.608, 4.788], [-3.869, -7.738, 4.788], [-7.738, -7.738, 4.788], [-3.863, -1.942, 6.144], [-7.736, -9.665, 6.164], [-7.733, -1.934, 6.145], [-3.857, -9.663, 6.172], [-3.854, -5.814, 6.165], [-7.735, -5.812, 6.154], [-1.929, -1.96, 7.51], [-5.796, -1.933, 7.509], [-5.8, -9.643, 7.539], [-5.8, -5.845, 7.523], [-9.656, -5.811, 7.548], [-9.659, -9.665, 7.559], [-1.928, -0.008, 8.833], [-5.811, -3.893, 8.833], [-5.763, -0.017, 8.895], [-1.911, -3.873, 8.91], [-9.645, -7.726, 8.956], [-5.822, -7.734, 8.973], [-3.905, -3.869, 10.206], [-0.011, -0.055, 10.192], [-7.67, -11.61, 10.26], [-3.853, -7.719, 10.314], [-7.682, -3.911, 10.268], [-7.748, -7.719, 10.407], [-3.84, -1.96, 11.584], [-3.809, -9.742, 11.541], [-3.934, -5.739, 11.645], [-7.658, -1.967, 11.593], [-7.727, -9.718, 11.716], [-7.75, -5.752, 11.784], [-9.703, -10.432, 12.876], [-5.732, -1.332, 12.905], [-2.035, -5.181, 12.928], [-1.877, -2.508, 12.832], [-5.689, -9.877, 12.911], [-5.767, -5.537, 13.158], [-5.882, -3.379, 14.572], [-5.882, -7.701, 14.352], [-2.023, -0.444, 14.361], [-10.121, -9.316, 15.05], [-2.208, -4.023, 15.34], [-2.55, -6.686, 15.147], [-4.326, -1.03, 15.246], [-8.075, -2.302, 15.341], [-7.979, -8.035, 15.558], [-4.893, -9.867, 15.425], [-1.176, -0.432, 16.908], [-4.331, -3.343, 16.722], [-8.372, -5.843, 16.917], [-4.643, -7.545, 16.719], [-8.503, -10.366, 16.836], [-3.443, -0.98, 17.801], [-6.852, -3.683, 17.289], [-3.121, -5.577, 17.698], [-6.97, -8.058, 17.93], [-10.995, -10.136, 17.556], [-7.088, -1.218, 18.619], [-3.357, -3.27, 19.237], [-7.113, -5.699, 19.192], [-3.328, -7.972, 19.044], [-7.388, -10.299, 19.284], [-4.901, -0.962, 20.026], [-8.56, -3.311, 19.446], [-4.684, -5.61, 19.843], [-8.705, -7.873, 19.934], [-4.868, -10.283, 19.621], [-0.832, -1.017, 20.951], [-4.792, -3.35, 21.484], [-8.663, -5.521, 21.256], [-4.789, -7.985, 21.17], [-8.592, -10.276, 21.637], [-3.101, -1.028, 22.25], [-7.341, -3.302, 21.849], [-3.252, -5.752, 22.022], [-7.106, -7.847, 22.026], [-11.183, -10.268, 21.843]]}}], "notes_on_the_results": {"notes": ["in cells 1, 2, 3 and 4 the two interfaces together are rich in the semiconductor's anions, as the search could choose among a face's endings and add atoms; a real contact with fewer to draw on could have another barrier", "in 1 of its 4 cells the two crystals have mixed, so the interface isn't abrupt: the barrier there is that of the mixed layer found, and not of the contact's own crystal and face, and the interface energy includes the heat of that reaction, as far as this thin cell and short search let it go", "the search could add or remove atoms at the chemical potentials given, as if from a reservoir, and the interface energy includes what that gained; had the two crystals been their only source, with pure elements left over, the same cells would give 1.14 J/m², or less if those elements reacted in turn"]}, "run_times": ["structure search with the learned potential PET-MAD, 5 runs (146 to 223 atoms): 553 to 1,100 s each on 16 vCPUs (AMD EPYC, Intel Xeon).", "r²SCAN relaxation in our DFT code, 4 runs (150 to 223 atoms): 136 to 381 s each on 16 vCPUs (AMD EPYC).", "r²SCAN single point in our DFT code (223 atoms): 443 s on 60 vCPUs (Intel Xeon).", "r²SCAN single point in our DFT code, 3 runs (150 to 173 atoms): 115 to 157 s each on 16 vCPUs (AMD EPYC)."]}